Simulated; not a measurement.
{"formula": "KAm(SO4)2", "space_group": "P-1", "property": "relaxed structure and formation energy", "method": {"name": "r²SCAN", "program": "dft", "known_error": "On compounds of Pa to Cm in our tests, with or without rVV10, it missed over 50 measured formation enthalpies by 0.07 to 0.08 eV per atom and 147 volumes by 2.2% on average."}, "notes": ["DFT took every step of the relaxation. No distortion of lower symmetry was looked for, except any that an order of spins or orbitals brings, so the crystal may be unstable against one.", "The values with spin–orbit coupling rest on a further run, with no atom moved and the spins started along c. All the others leave it out. With Pa to Cm we haven't tested the coupling's effect on the formation energy against measurement, and it can differ much between functionals and between programs.", "The hull is built from a list of measured and predicted phases of these elements, in the same method. Most of those were relaxed by a learned potential and then loosely by DFT, which in a few left the potential's cell as it was.", "In our tests the cohesive energies of Th to Cm missed by up to 1 eV per atom.", "The density takes Am's mass number as 243.", "A label such as S1 counts that element's sites, in the structure's order.", "Nearly all the compounds of Am from which the hull is built are copies of like elements' compounds, so a missing competing phase is likelier than usual.", "A partly filled 5f shell has several states in r²SCAN, and a calculation can end in one that is up to 0.1 eV per atom above the lowest, with another gap and another ranking of the magnetic orders. In our tests against measurement, r²SCAN bound trivalent americium too weakly, by about 0.8 eV for each Am atom, and tetravalent by 0.4. So it can make americium divalent where it really isn't.", "The moments on americium are the spins alone, without the orbital moment. In trivalent americium, the usual kind, the orbital moment cancels the spin, so americium may really have no moment.", "Americium has no stable isotope, so this crystal is radioactive.", "With spin–orbit coupling a gap in r²SCAN is usually too narrow, so it needn't be nearer the real one than the gap without.", "r²SCAN can choose the wrong magnetic order, or give one to a crystal that really has none."], "caution": "Some of these results are doubtful; see the notes after them.", "structure": {"cell": {"a": 5.441, "b": 6.936, "c": 8.548, "alpha": 85.71, "beta": 90.2, "gamma": 88.99}, "sites": [["K", "2i", 0.2499, 0.1534, 0.3104], ["Am", "2i", 0.1902, 0.3169, 0.7916], ["S", "2i", 0.2579, 0.6768, 0.4328], ["S", "2i", 0.2743, 0.7971, 0.95], ["O", "2i", 0.0389, 0.8097, 0.4288], ["O", "2i", 0.1305, 0.6316, 0.901], ["O", "2i", 0.154, 0.8657, 0.0909], ["O", "2i", 0.208, 0.5391, 0.3116], ["O", "2i", 0.2881, 0.5795, 0.5898], ["O", "2i", 0.2796, 0.9512, 0.8219], ["O", "2i", 0.4699, 0.2686, 0.0115], ["O", "2i", 0.4804, 0.7888, 0.3908]], "relaxed_in": "r²SCAN", "before_relaxation": {"source": "a guess, made by putting other elements into another crystal's structure, with its cell estimated from like compounds, by learned potentials and a fit to DFT's volumes", "space_group": "P-1", "cell": {"a": 5.458, "b": 7.047, "c": 8.532, "alpha": 85.64, "beta": 88.84, "gamma": 88.22}, "sites": [["K", "2i", 0.2428, 0.1463, 0.308], ["Am", "2i", 0.1942, 0.3214, 0.7917], ["S", "2i", 0.2539, 0.668, 0.4277], ["S", "2i", 0.2786, 0.7952, 0.9542], ["O", "2i", 0.035, 0.7995, 0.4234], ["O", "2i", 0.1447, 0.6311, 0.9045], ["O", "2i", 0.1468, 0.8611, 0.0938], ["O", "2i", 0.2119, 0.5313, 0.3085], ["O", "2i", 0.281, 0.5754, 0.5856], ["O", "2i", 0.2886, 0.947, 0.8275], ["O", "2i", 0.4679, 0.2684, 0.0042], ["O", "2i", 0.475, 0.779, 0.3851]]}}, "values": {"formation_energy_eV_per_atom": -2.129, "energy_above_hull_meV_per_atom": 9, "cohesive_energy_eV_per_atom": 4.78, "band_gap_eV": 0.67, "gap_is_direct": false, "least_direct_gap_eV": 0.7, "density_g_per_cm3": 4.9, "volume_Å3_per_atom": 13.4, "magnetic_order": "ferromagnetic", "kind_of_order_is_decided_in_this_method": false, "net_moment_μB_per_formula_unit": 6.0, "formation_energy_with_spin_orbit_eV_per_atom": -2.141, "band_gap_with_spin_orbit_eV": 0.51, "dimensions_of_bonding": 3, "is_polar": false, "nearest_neighbours_Å": {"S–O": 1.46, "Am–O": 2.41, "K–O": 2.68}, "neighbours": {"K": "11 O at 2.68 to 3.30 Å [1 more O at 3.58 Å]", "Am": "8 O at 2.41 to 2.57 Å [1 more O at 3.20 Å]", "S1 and S2": "4 O at 1.46 to 1.49 Å", "O1 and O8": "1 S at 1.48 to 1.49 Å, 1 Am at 2.48 to 2.51 Å and 2 K at 2.76 to 3.00 Å", "O2, O3 and O7": "1 S at 1.48 to 1.49 Å, 1 Am at 2.41 to 2.46 Å and 1 K at 2.89 to 3.04 Å", "O4": "1 S at 1.49 Å, 1 Am at 2.50 Å and 1 K at 2.68 Å", "O5": "1 S at 1.46 Å, 1 Am at 2.48 Å and 1 K at 3.30 Å", "O6": "1 S at 1.47 Å, 1 Am at 2.57 Å and 2 K at 2.90 and 3.21 Å"}, "shortest_distances_of_other_pairs_Å": {"K–S": 3.39}, "lowest_mixture_of_other_formulas": [{"formula": "Am2(SO4)3", "space_group": "C2/c", "share_of_atoms": 0.708, "formation_energy_eV_per_atom": -2.126, "structure_is_by_analogy": true}, {"formula": "K2SO4", "space_group": "Pnma", "share_of_atoms": 0.292, "formation_energy_eV_per_atom": -2.047, "structure_is_from": "the Materials Project"}], "energy_above_that_mixture_meV_per_atom": -26}, "notes_on_the_results": {"notes": ["The lowest orders that were compared lie within 1 meV per magnetic atom of each other, so in this method the crystal would order only below about 10 K, if at all, unless other pairs of spins couple more strongly.", "Through its 8 O, Am shares an edge with 1 S, and corners with 6 S. Through its 4 O, S1 shares an edge with 1 Am, and corners with 2 Am. Through its 4 O, S2 shares corners with 4 Am. That count leaves out K.", "The formation energy is relative to bcc K, distorted double hcp Am (antiferromagnetic in r²SCAN, unlike the real metal), orthorhombic S₈ and O₂ molecules.", "The crystal lies 9 meV per atom above another structure of this formula, one built by analogy with a form of KNdS₂O₈, in space group P2_1/c. That structure has a formation energy of −2.139 eV per atom and 13.7 Å³ per atom, and is listed with 48 atoms in its primitive cell. On its own mesh of k-points, that structure's gap is 0.7 eV in r²SCAN (a full calculation may find another magnetic order, and a gap that differs by about 1 eV).", "The relaxed crystal is itself among the listed phases, one built by analogy with a form of KCeS₂O₈.", "The magnetic order is undecided, since the lowest states are too close to rank with confidence.", "The band gap is indirect, from the zone-boundary point k = (0.5, 0.5, 0.5) to the zone-boundary point k = (0.5, 0.5, 0). Both edges of the gap belong to the majority spin. The least direct gap within one spin lies at a point near k = (−0.49, 0.51, 0.37). r²SCAN puts the filled 5f levels of americium too high and the empty ones too low, so the real gap may be much wider than r²SCAN's, as it was by 1.5 to 2 eV in our tests of three dioxides. Here k is in the reciprocal axes of the conventional cell.", "Spin–orbit coupling changes the gap by at most a third, and on average narrows the direct gaps by under a third of the least one, so the bands are taken not to be inverted by it."]}, "run_times": {"relaxation_and_ground_state": ["r²SCAN single point, 24 runs (spin-polarised): from 24 s (48 atoms, 24 k-points, light settings) to 5.0 min (48 atoms, 70 k-points) on 16 vCPUs (Intel Xeon), summing to 30 min.", "r²SCAN relaxation (24 atoms, 60 k-points, spin-polarised, 9 steps): 6.4 min on 16 vCPUs (Intel Xeon).", "r²SCAN single point with band energies, 3 runs (24 atoms, spin-polarised): from 68 s (48 k-points, bands at 21 k-points) to 3.2 min (140 k-points, bands at 227 k-points) on 16 vCPUs (Intel Xeon), summing to 7.0 min.", "r²SCAN+SOC single point with band energies, 2 runs (24 atoms, 48 k-points): 5.6 min (bands at 21 k-points) and 30 min (with a search for the band edges over many further k-points) on 16 vCPUs (Intel Xeon).", "Together these used 21 vCPU-hours."]}}